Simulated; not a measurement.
{"formula": "Ni3Cu", "space_group": "Pm-3m", "property": "surface energy and work function", "of": {"face": "(1 1 0)", "termination": "half a plane of Ni, with NiCu at 1.24 Å beneath it as cut"}, "method": {"name": "r²SCAN on a slab", "program": "dft", "known_error": "In our r²SCAN tests on four faces of Fe and Ni, work functions were 0.25 to 1.0 eV too low, and Fe's mean surface energy matched measurement; other magnets' are untested."}, "notes": ["The slab was started in the crystal's magnetic order, and no other was tried at the face.", "The surface stress is rough: in our test on one face of a metal, it went from 0.8 to 1.9 N/m with the mesh and the thickness.", "The moments are sizes, for each element's outermost atoms, however deep those lie. Each is within a sphere whose radius is about 0.4 of its atom's shortest bond, so a change in that bond at the face changes the value by that alone.", "The cut leaves half of one plane on each side, and a face that ends in a whole plane can have very different values.", "The cut breaks 34.7 Ni–Cu (2.47 Å) and 34.7 Ni–Ni (2.47 Å) bonds per nm², for the two new faces together.", "The slab is bare and stoichiometric. A learned potential (PET-OMat) chose its cut and starting positions, from which r²SCAN relaxed it. A reconstruction may have been missed, and no other thickness was tried.", "The remaining notes are on the crystal's structure and ground state.", "r²SCAN can give a metal moments that are too large, or that the real one lacks, and can choose the wrong order."], "caution": "The crystal's structure or ground state is in some doubt; see the notes after the results.", "values": {"surface_energy_J_per_m2": 2.33, "work_function_eV": 4.54, "tensile_surface_stress_averaged_over_directions_N_per_m": 2.3, "outer_atoms_move_out_from_slab_middle_A": {"Ni": -0.16}, "moment_within_spheres_of_topmost_atoms_μB": {"Ni": 0.82}, "their_moment_within_spheres_in_the_crystal_μB": {"Ni": 0.62}}, "structure": {"cell": {"a": 3.497}, "sites": [["Ni", "3c", 0, 0.5, 0.5], ["Cu", "1a", 0, 0, 0]], "relaxed_in": "r²SCAN", "starting_structure": "an ordered model of a disordered alloy, made by putting other elements into a structure from the Materials Project or the Crystallography Open Database and relaxing it with the learned potential PET-OMat", "slab": {"atoms": 40, "thickness_A": 12.4, "surface_cell": {"a": 4.95, "b": 6.99, "gamma": 90.0}}}, "ground_state": {"method": "r²SCAN", "program": "dft", "energy_above_hull_meV_per_atom": 54, "magnetic_order": "ferromagnetic"}, "notes_on_the_results": {"notes": ["Another cut of this face gives 2.34 J/m², as the mean of its two sides.", "The remaining notes are on the crystal's structure and ground state.", "Another structure of this formula, one from Alexandria in space group R-3m, lies 28 meV per atom below the crystal."]}, "run_times": {"this_property": ["The learned potential PET-OMat, first guess at the structure, which DFT may not use (4 atoms): 9 s on 4 vCPUs (AMD EPYC).", "The learned potential PET-OMat, screening and relaxations of candidate slabs, 3 runs (at most 96 atoms): from 22 s (1 face) to 70 s (8 faces) on 16 vCPUs (AMD EPYC), summing to 2.0 min.", "r²SCAN relaxation in a fixed cell, 4 runs (spin-polarised, cell with vacuum): from 19 s (12 atoms, 121 k-points, 4 steps) to 3.2 min (40 atoms, 48 k-points, 5 steps) on 16 vCPUs (AMD EPYC), summing to 5.0 min.", "r²SCAN single point, 5 runs (spin-polarised): from 25 s (24 atoms, 121 k-points, cell with vacuum) to 2.1 min (40 atoms, 88 k-points, cell with vacuum) on 16 vCPUs (AMD EPYC), summing to 5.3 min.", "r²SCAN single point, 3 runs (4 atoms, spin-polarised): from 17 s (3,993 k-points) to 49 s (4,752 k-points) on 4 vCPUs (AMD EPYC), summing to 85 s.", "Together these used 3.4 vCPU-hours.", "These runs were for 4 cuts of its faces together."]}}